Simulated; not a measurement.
{"formula": "Hf4SiN3", "space_group": "P6_3/mmc", "property": "band gap", "method": {"name": "HSE06, without phonons or spin–orbit coupling", "program": "dft", "known_error": "In our tests HSE06 closed several narrow gaps, of up to 0.3 eV, and an optical one of 0.75 eV. A zero can also be false where the real crystal has a lower symmetry."}, "notes": ["The calculation keeps the crystal's symmetry, so it could miss a gap that needs orbitals or charges to order, or atoms to pair."], "values": {"band_gap_eV": 0.0}, "structure": {"cell": {"a": 3.202, "c": 23.754}, "sites": [["Hf", "4e", 0, 0, 0.1641], ["Hf", "4f", "1/3", "2/3", 0.0565], ["Si", "2c", "1/3", "2/3", 0.25], ["N", "2a", 0, 0, 0], ["N", "4f", "1/3", "2/3", 0.6089]], "relaxed_in": "r²SCAN", "starting_structure": "a calculated one from the Open Quantum Materials Database"}, "ground_state": {"method": "r²SCAN", "program": "dft", "energy_above_hull_meV_per_atom": 126, "band_gap_eV": 0.0, "band_gap_with_spin_orbit_eV": 0.0, "magnetic_order": "none"}, "run_times": {"this_property": ["HSE06 single point with band energies (16 atoms, 162 k-points, bands at 8 k-points): 4.0 min on 16 vCPUs (AMD EPYC)."]}}